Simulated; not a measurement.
{"formula": "NaCl", "space_group": "Fm-3m", "property": "orbital make-up of the electronic states", "method": {"name": "r²SCAN, with Löwdin's projections of the states", "program": "our DFT code", "known_error": "In our tests on 61 crystals, our DFT code and VASP agreed within 0.05 eV on a centre and 1 point on a share nine times in ten, but another choice of orbitals often changes a share by 10 to 60% of itself, and typically moves a centre by 0.1 eV, or by 0.3 for an early metal's d and 0.7 for a metal's p."}, "notes": ["Our DFT code projects the states on free atoms' orbitals, made orthogonal by Löwdin's method, and our own script averages over energy, so counts and shares are approximate.", "A shell's centre is the mean energy of the middle 80% of its filled states, over all its element's atoms, and its marks are the means around their 10% and 90% points. Its count includes its share of the bonds, so a formally empty shell has one too.", "Energies are from the valence-band top, and states are counted down to −17 eV. A shell may have gaps between its marks, so its centre is a mean and needn't be a level. Weight in a distant band can pull a mark far out, and the centre too.", "The shares of the highest filled and the lowest empty state are means over any states that are degenerate with them. Those within 0.3 eV can differ, since a flatter band nearby can outweigh that state.", "The remaining notes are on the crystal's structure and ground state.", "The gap of a halide in r²SCAN is typically 25 to 35% too narrow, by our tests."], "caution": "Some of these results are doubtful; see the notes after them.", "values": {"filled_shells": {"Cl 3p": {"electrons_per_atom": 5.8, "centre_eV": -0.79, "lower_mark_eV": -1.6, "upper_mark_eV": -0.2}}, "shares_within_0.3_eV_of_the_valence_band_top_percent": {"Cl 3p": 99, "the rest": 1}, "shares_within_0.3_eV_of_the_conduction_band_bottom_percent": {"Cl 3p": 2, "the rest": 98}, "shares_of_the_highest_filled_state_percent": {"Cl 3p": 100}, "shares_of_the_lowest_empty_state_percent": {"the rest": 100}}, "structure": {"cell": {"a": 5.608}, "sites": [["Na", "4a", 0, 0, 0], ["Cl", "4b", 0.5, 0.5, 0.5]], "relaxed_in": "r²SCAN", "starting_structure": "a measured one from the Crystallography Open Database"}, "ground_state": {"method": "r²SCAN", "program": "our DFT code", "energy_above_hull_meV_per_atom": 0, "magnetic_order": "none"}, "notes_on_the_results": {"notes": ["The rest of the states lies in shells that aren't named, such as most elements' outer s, or in no orbital, as between the atoms. At the conduction-band bottom it is so large that the named shells are a poor description. Most metals' empty p shells aren't projected on, so their neighbours' counts and shares take in part of that weight."]}, "run_times": {"this_property": ["Our DFT code, r²SCAN single point with density of states (2 atoms, 8×8×8 k-mesh, 17×17×17 k-mesh for the density of states): 3 s on 4 vCPUs (AMD EPYC)."]}}